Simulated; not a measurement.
{"formula": "TiOs", "space_group": "Pm-3m", "property": "relaxed structure and ground state", "method": {"name": "OFR2", "program": "VASP 6.6.1", "in_general": "The crystal is relaxed with density functional theory in VASP, a plane-wave PAW code, using OFR2, a meta-GGA functional that takes the density's Laplacian in place of the orbitals' kinetic energy, with spin. DFT starts from a learned potential's guess (PET-MAD or PET-OMat) where that lies near the starting structure, and from the starting structure too where the guess goes far. A few collinear magnetic orders are tried wherever a moment survives, and the relaxation keeps the starting symmetry unless such an order lowers it. All this is at 0 K, for perfectly ordered crystals, without zero-point energy, spin–orbit coupling, a Hubbard U or long-range dispersion forces. VASP gives the energies, forces and stresses, and our own optimiser moves the atoms and the cell, with the stress corrected for the finite cutoff. In our tests 14 of 17 magnets with up to four atoms gave a result, for 4 to 38 core-hours each, and most larger ones hadn't after three hours on 16 CPUs. Its stress missed its energy's slope by enough to move the volumes of elemental H, Mn and Fe by 4 to 5%, and its forces on Zr were noisy by up to 0.08 eV/Å. Two elements that it doesn't take here converged in it to energies that seem too low by over 0.1 eV per atom, and a compound could do the same.", "caveats": ["In our tests this functional took one or more elements, which it isn't run on, to energies that seem too low by over 0.1 eV per atom. A compound could do the same."]}, "values": {"volume_Å3_per_atom": 14.44, "density_g_per_cm3": 13.69, "formation_energy_eV_per_atom": -0.766, "band_gap_eV": 0.0, "magnetic_order": "none"}, "structure": {"cell": {"a": 3.068}, "sites": [["Ti", "1a", 0, 0, 0], ["Os", "1b", 0.5, 0.5, 0.5]], "relaxed_in": "OFR2", "starting_structure": "a measured one from the Crystallography Open Database", "before_relaxation": {"space_group": "Pm-3m", "cell": {"a": 3.08}, "sites": [["Ti", "1a", 0, 0, 0], ["Os", "1b", 0.5, 0.5, 0.5]]}}, "measured": ["Measured at an unlisted temperature: a = 3.080 Å (Russian Metallurgy, page 147, 1971; COD 1537945). The relaxed volume is 1.2% smaller."], "notes_on_the_results": {"notes": ["Relaxed TiOs: space group Pm-3m, 2 atoms in the primitive cell, 14.44 Å³ per atom, 13.69 g/cm³", "Neighbours: Ti has 8 Os at 2.66 Å and 6 Ti at 3.07 Å. Os has 8 Ti at 2.66 Å and 6 Os at 3.07 Å.", "Formation energy: −0.766 eV per atom, from hcp Ti (space group P6_3/mmc) and hcp Os (space group P6_3/mmc).", "Magnetism: no moments. No lower state came from starting with parallel spins.", "Band gap (OFR2): none, so it is a metal. Its electrons could fill whole bands, but these overlap the next by at least 1.36 eV. The density of states at the Fermi level, averaged over about 0.1 eV, is 0.18 per eV per atom."]}, "run_times": {"this_calculation": ["VASP, OFR2 single point, 3 runs (2 atoms, light settings): from 27 s (1,372 k-points) to 43 s (1,372 k-points, spin-polarised) on 4 vCPUs, summing to 98 s.", "The learned potential PET-OMat, finite-difference Hessian to precondition DFT's relaxation, 2 runs (2 atoms): 7 to 8 s each on 4 vCPUs.", "VASP, OFR2 relaxation, 2 runs (2 atoms): 61 s (1,458 k-points, 2 steps) and 1.8 min (3,456 k-points, 3 steps) on 4 vCPUs (AMD EPYC).", "VASP, OFR2 single point with band energies (2 atoms, 1,458 k-points, bands at 140 k-points): 52 s on 4 vCPUs (AMD EPYC).", "Together these used 22 vCPU-minutes."]}}